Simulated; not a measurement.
{"formula": "SbSI", "space_group": "Pnma", "property": "the elastic constants, and the bulk, shear and Young's moduli", "method": {"name": "small strains, starting from the crystal as relaxed in RPBE", "program": "our DFT code", "run_in": "RPBE", "as_run": ["Our DFT code strained the relaxed crystal, in RPBE."], "by_quantity": ["elastic constant C₁₁, elastic constant C₁₂, elastic constant C₁₃, elastic constant C₃₃, elastic constant C₄₄, elastic constant C₆₆: RPBE; from a calculation that gave no moduli"], "in_general": "The cell is strained slightly along each independent direction, its atoms are relaxed, and the elastic constants are read from the stresses, in the ground state's own method and magnetic order. The moduli are Hill's means for a dense polycrystal at 0 K. They say how a perfect crystal gives at first, and nothing of when it yields or breaks. Our DFT code, VASP or ABINIT gives the forces and stresses, and our own scripts fit the constants to them. Outside our DFT code they also relax the atoms, and they correct VASP's stress for its cutoff."}, "notes": ["Our DFT code strained the relaxed crystal, in RPBE."], "caution": "Some of these results are doubtful; see the notes after them.", "structure": {"cell": {"a": 11.596, "b": 4.226, "c": 11.898}, "sites": [["Sb", "4c", 0.063, 0.25, 0.1193], ["S", "4c", 0.3752, 0.25, 0.478], ["I", "4c", 0.0289, 0.25, 0.7102]], "relaxed_in": "RPBE", "starting_structure": "a measured one from the Crystallography Open Database"}, "values": {"bulk_modulus_in_GPa": null, "shear_modulus_in_GPa": null, "Young's_modulus_in_GPa": null}, "notes_on_the_results": {"notes": ["Elastic constants in GPa (atoms relaxed under strains of about 1%, x along a and y in the plane of a and b): C₁₁ = 1.6, C₁₂ = 0.2, C₁₃ = 0.5, C₂₂ = 31.5, C₂₃ = 0.6, C₃₃ = 2.3, C₄₄ = 0.0, C₅₅ = 0.3, C₆₆ = −0.1.", "No moduli are given, since the strain ε₆ costs too little to tell whether the crystal is mechanically stable."], "on_the_method": {"caveats": ["Its layers, chains or molecules are all but unbound in this functional, so its volume probably depends on where the relaxation stopped."]}}, "run_times": {"this_calculation": ["Our DFT code, RPBE relaxation in a fixed cell for the elastic constants, 6 runs (12 atoms, 32 k-points): from 16 s (6 steps) to 66 s (8 steps) on 16 vCPUs, summing to 4.0 min.", "Our DFT code, RPBE relaxation in a fixed cell for the elastic constants (12 atoms, 32 k-points, 3 steps): 40 s on 4 vCPUs (AMD EPYC).", "Together these used 67 vCPU-minutes."]}}